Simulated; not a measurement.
{"formula": "Sr2Pd", "space_group": "Pnma", "property": "surface energy and work function", "of": {"face": "(0 0 1)", "termination": "Sr, with Pd at 0.47 Å, Sr at 0.97 Å and Sr at 2.32 Å beneath it as cut"}, "method": {"name": "r²SCAN on a slab", "program": "dft", "known_error": "In our r²SCAN tests, work functions were 0.2 eV too low on average and up to 0.7 (37 faces of 16 crystals), and five elements' mean surface energies within 21% of measurement; compounds' are untested."}, "notes": ["The surface stress is rough: in our test on one face of a metal, it went from 0.8 to 1.9 N/m with the mesh and the thickness.", "The cut breaks 15.0 Sr–Pd (3.21 to 3.67 Å) and 15.0 Sr–Sr (3.80 to 4.09 Å) bonds per nm², for the two new faces together.", "The slab is bare and stoichiometric. A learned potential (PET-OMat) chose its cut and starting positions, from which r²SCAN relaxed it, with its middle held. A reconstruction may have been missed, and no other thickness was tried."], "structure": {"cell": {"a": 8.36, "b": 4.778, "c": 9.829}, "sites": [["Sr", "4c", 0.0189, 0.25, 0.1675], ["Sr", "4c", 0.1489, 0.25, 0.5685], ["Pd", "4c", 0.2611, 0.25, 0.8804]], "relaxed_in": "r²SCAN", "starting_structure": "a calculated one from the Materials Project", "slab": {"atoms": 24, "thickness_A": 19.7, "surface_cell": {"a": 4.78, "b": 8.36, "gamma": 90.0}}}, "values": {"surface_energy_J_per_m2": 0.44, "work_function_eV": 2.54, "tensile_surface_stress_averaged_over_directions_N_per_m": 0.7, "outer_atoms_move_out_from_slab_middle_A": {"Sr": 0.33}}, "ground_state": {"method": "r²SCAN", "program": "dft", "energy_above_hull_meV_per_atom": 51, "magnetic_order": "none"}, "notes_on_the_results": {"notes": ["Another cut of this face gives 0.38 J/m².", "The remaining notes are on the crystal's structure and ground state.", "Another structure of this formula, one from Alexandria in space group C2/m, lies 39 meV per atom below the crystal."]}, "run_times": {"this_property": ["The learned potential PET-OMat, first guess at the structure, which DFT may not use (12 atoms): 11 s on 4 vCPUs (AMD EPYC).", "The learned potential PET-OMat, screening and relaxations of candidate slabs, 3 runs (at most 112 atoms): from 36 s (1 face) to 5.7 min (13 faces) on 16 vCPUs (AMD EPYC), summing to 7.2 min.", "r²SCAN relaxation in a fixed cell, 6 runs (24 atoms, cell with vacuum): from 39 s (32 k-points, 4 steps) to 64 s (40 k-points, 6 steps) on 16 vCPUs (AMD EPYC), summing to 5.1 min.", "r²SCAN single point, 9 runs: from 19 s (12 atoms, 588 k-points) to 59 s (24 atoms, 60 k-points, cell with vacuum) on 16 vCPUs (AMD EPYC), summing to 5.8 min.", "Together these used 4.8 vCPU-hours.", "These runs were for 6 cuts of its faces together."]}}